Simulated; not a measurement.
{"formula": "C4H7N3O5S", "space_group": "Cc", "property": "Bader charges", "method": {"name": "r²SCAN+rVV10, with Bader's analysis of the density", "program": "our DFT code", "known_error": "In our tests on over 100 crystals, our DFT code's and VASP's mean charges of an element differed by 0.01 e in the median, and by about 0.3 e at most, in perchlorates, where our DFT code's match a calculation with all the electrons."}, "notes": ["Sites are numbered by element in the order of the structure's list, and are given only where an element's atoms differ by 0.05 e or more.", "A Bader charge is not an oxidation state: in a salt it's usually smaller, and in an alloy it also counts how the atoms share the space.", "Our own script averages the atoms' charges, and gives any maximum of the density on a bond between two like atoms of a non-metal or metalloid to those atoms.", "The remaining notes are on the crystal's structure and ground state.", "In a crystal of molecules, the gap in r²SCAN+rVV10 was typically 35 to 45% narrower than by G₀W₀ in our tests."], "values": {"mean_charges_e": {"C": 0.93, "H": 0.45, "O": -1.37, "N": -1.34, "S": 4.04}, "charges_of_unlike_sites_e": {"C1": 2.02, "C2": 0.45, "C3": 1.18, "C4": 0.06, "H1": 0.17, "H2": 0.54, "H3": 0.67, "H4": 0.51, "H5": 0.52, "H6": 0.55, "H7": 0.16, "O1": -1.25, "O2": -1.34, "O3": -1.42, "O4": -1.42, "O5": -1.42}, "mean_basin_volumes_Å3": {"C": 8.0, "H": 3.1, "O": 16.7, "N": 14.5, "S": 3.6}}, "structure": {"cell": {"a": 14.46, "b": 7.408, "c": 7.352, "beta": 110.24}, "sites": [["C", "4a", 0, 0.0504, 0], ["C", "4a", 0.0288, 0.3674, 0.0244], ["C", "4a", 0.3899, 0.2468, 0.2689], ["C", "4a", 0.4476, 0.0981, 0.3672], ["H", "4a", 0.0776, 0.4714, 0.1081], ["H", "4a", 0.1155, 0.1707, 0.2097], ["H", "4a", 0.1222, 0.1827, 0.6545], ["H", "4a", 0.2732, 0.3445, 0.0443], ["H", "4a", 0.2865, 0.1108, 0.0513], ["H", "4a", 0.3817, 0.4703, 0.7733], ["H", "4a", 0.4263, 0.0382, 0.8173], ["O", "4a", 0.0203, 0.1069, 0.556], ["O", "4a", 0.1881, 0.2464, 0.711], ["O", "4a", 0.2028, 0.4273, 0.4429], ["O", "4a", 0.2121, 0.1004, 0.4337], ["O", "4a", 0.3438, 0.272, 0.6685], ["N", "4a", 0.0547, 0.1959, 0.0882], ["N", "4a", 0.3114, 0.2332, 0.1119], ["N", "4a", 0.4185, 0.4142, 0.3427], ["S", "4a", 0.2386, 0.2633, 0.5546]], "relaxed_in": "r²SCAN+rVV10", "starting_structure": "a measured one from the Crystallography Open Database"}, "ground_state": {"method": "r²SCAN+rVV10", "program": "our DFT code", "energy_above_hull_meV_per_atom": 96, "magnetic_order": "none"}, "run_times": {"this_property": ["Our DFT code, r²SCAN+rVV10 single point with Bader charges (40 atoms, 120 k-points): 25 s on 16 vCPUs (AMD EPYC)."]}}